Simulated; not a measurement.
{"formula": "MnGeO3", "space_group": "Pbca", "property": "sound speeds, the Debye temperature, and rough estimates of the thermal conductivity", "method": {"name": "Christoffel's equation for sound, starting from the crystal as relaxed in SCAN", "program": "VASP 6.6.1", "in_general": "The elastic constants, from strained cells in the ground state's own method, give the speeds and the Debye temperature. Cahill's model gives the conductivity of a glass, and Slack's formula a rough one for the crystal, with no scattering calculated and the anharmonicity guessed from Poisson's ratio. In our test on 51 measured crystals, with r²SCAN's elastic constants, Slack's was typically off by a factor of 2.6, either way. The ground state's own program gives the stresses. Our own scripts fit the elastic constants to them, and apply the published formulas."}, "structure": {"cell": {"a": 5.46, "b": 19.292, "c": 9.237}, "sites": [["Mn", "8c", 0.1403, 0.1234, 0.1535], ["Mn", "8c", 0.1501, 0.1225, 0.5147], ["Ge", "8c", 0.0361, 0.7293, 0.657], ["Ge", "8c", 0.2017, 0.0277, 0.8369], ["O", "8c", 0.0234, 0.6805, 0.1612], ["O", "8c", 0.0446, 0.6896, 0.489], ["O", "8c", 0.1123, 0.5554, 0.6851], ["O", "8c", 0.1757, 0.5691, 0.9856], ["O", "8c", 0.1795, 0.1934, 0.721], ["O", "8c", 0.1961, 0.563, 0.3384]], "relaxed_in": "SCAN", "starting_structure": "a calculated one from the Materials Project"}, "values": {"longitudinal_sound_speed_of_a_polycrystal_in_km/s": null, "shear_sound_speed_of_a_polycrystal_in_km/s": null, "Debye_mean_of_the_sound_speeds_in_km/s": null, "highest_sound_speed_in_any_direction_in_km/s": null, "lowest_sound_speed_in_any_direction_in_km/s": null, "acoustic_impedance_of_a_polycrystal_in_MRayl": null, "Debye_temperature_from_the_elastic_constants_in_K": null, "least_lattice_thermal_conductivity_at_300_K_by_Cahill's_model_in_W/(m_K)": null, "lattice_thermal_conductivity_at_300_K_by_Slack's_formula_in_W/(m_K)": null}, "notes_on_the_results": {"notes": ["Sound, from the elastic constants by VASP's SCAN: not settled, since a strained cell's calculation failed."]}, "run_times": {"this_calculation": ["The learned potential PET-OMat, finite-difference Hessian to precondition DFT's relaxation (80 atoms): 32 s on 4 vCPUs (Intel Xeon).", "VASP, SCAN relaxation in a fixed cell for the elastic constants, unfinished (80 atoms, 64 k-points, spin-polarised): 5.0 h on 32 vCPUs (AMD EPYC).", "Together these used 160 vCPU-hours."]}}